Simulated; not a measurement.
{"formula": "Ba2PdF6", "space_group": "Cmce", "property": "point defect", "of": {"defect": "F vacancy", "site": ["F", "8e", 0.25, 0.244, 0.25]}, "method": {"name": "r²SCAN supercell at one k-point, searched from several starting structures in PBEsol, corrected for its size, and set against HSE06's band edges", "program": "VASP 6.6.1, with our DFT code for the band edges and the permittivity, and pydefect 0.10.1 for the correction", "known_error": "Seven anion vacancies' levels were 0.6 eV from measured ones on average; formation energies were 0.5 eV off for Schottky and Frenkel pairs, nearly all in halides, and a like calculation of neutral oxygen vacancies was 0.8 eV off."}, "notes": ["The remaining notes are on the crystal's structure and ground state.", "In our tests on compounds of Rh, Ir, Pd, Pt or Au with oxygen or a halogen, the gap in r²SCAN was typically 30 to 50% narrower than HSE06's, which may itself be too wide."], "caution": "Some of these results are doubtful; see the notes after them.", "values": {"stable_charges": null, "transition_levels": null, "formation_energy_with_fermi_level_at_valence_band_top_eV": null, "formation_energy_with_fermi_level_in_mid_gap_eV": null}, "structure": {"cell": {"a": 17.09, "b": 6.199, "c": 6.193}, "sites": [["Ba", "8d", 0.3396, 0, 0], ["Pd", "4a", 0, 0, 0], ["F", "8e", 0.25, 0.244, 0.25], ["F", "16g", 0.0825, 0.1581, 0.8416]], "relaxed_in": "r²SCAN", "starting_structure": "a measured one from the Crystallography Open Database"}, "ground_state": {"method": "r²SCAN", "program": "our DFT code", "energy_above_hull_meV_per_atom": 0, "magnetic_order": "none"}, "notes_on_the_results": {"notes": ["Charges from +1 to −1 were calculated, in a supercell of 72 atoms whose images lie 11.0 Å apart. There, at one mean-value k-point, away from Γ, VASP relaxed six defect structures with PBEsol, and then, with r²SCAN, the best at each charge that the defect held. A relaxation stops, often at its first step in the second functional, once it is predicted to gain under 4 meV more in the first or 8 meV in the second, and that gain is counted. One that runs out of steps may have up to 50 meV left. The size correction (after Kumagai and Oba) uses a static permittivity of 6.8 to 6.9 by axis. Of two sites it is on the one that is lowest at a charge of +1, by 0.66 eV in PBEsol. Its other charges were started only there, and on another site its levels may differ.", "The band edges are HSE06's, by our DFT code, 4.1 eV apart. Aligned by the mean electrostatic potential, HSE06's valence-band top lies 1.09 eV below r²SCAN's, and its conduction-band bottom 0.85 eV above r²SCAN's, whose gap is 2.16 eV with the supercell's settings. Unless it is said below, a deep level stays put while those edges move, so its depth changes by that edge's shift.", "The defect's levels aren't settled, since at a charge of 0 and −1 a run didn't finish or didn't settle.", "The study goes on without counting those runs of the defect, so none of the numbers below is settled. As the Fermi level rises through the gap, the defect's charge goes from +1 to 0. (+1/0) lies 2.74 eV above the valence-band top and 1.36 eV below the conduction-band bottom. A missing state could only deepen the donor level.", "At a charge of +1, its 4 nearest Ba (at first 2.65 to 2.69 Å away) move about 0.2 Å outwards, and its 6 nearest F (at first 2.98 to 3.10 Å away) move about 0.2 Å inwards. At a charge of 0, with one unpaired electron and 83% of the atoms' spin on two Pd, its 4 nearest Ba (at first 2.65 to 2.69 Å away) move about 0.2 Å outwards, and its 6 nearest F (at first 2.98 to 3.10 Å away) move by 0.2 to 0.4 Å inwards.", "Formation energy, not settled: 2.03 eV with the Fermi level in mid-gap (−0.02 eV at the valence-band top and 2.72 eV at the conduction-band bottom), under the conditions of growth that favour the defect most, with a chemical potential, counted from the element at 0 K, of −2.20 eV for F, in equilibrium with elemental Pd and solid BaF₂ from the Materials Project. Under the conditions that favour it least, it costs 0.21 eV more. Where the energy is below zero, the defect would form until it had moved the Fermi level.", "At a charge of 0 the defect can capture a hole from the valence-band top, which frees 2.74 eV. Its luminescence isn't settled, since its levels aren't, so these numbers are only for information. The atoms then move, by 2.7 amu^½ Å in mass-weighted distance, and give 1.03 eV to phonons, so the emission peaks at 1.70 eV. Of that relaxation, 0.34 eV is the correction for the cell's size, mostly for the ions' polarisation beyond it. The motion and its forces are only those within the cell. By the forces that set off that motion, the phonons' mean energy is 51 meV, and so the Huang–Rhys factor is 20. That makes the band 0.54 eV wide at half its height in the cold, and 0.62 eV at 300 K. The two states' parabolas cross 0.70 eV up, which is the classical barrier to capture without light. Any error in HSE06's gap passes into these energies.", "At a charge of 0 and −1 at least one starting structure didn't settle, or rearranged the whole cell, and is left out."]}, "run_times": {"this_property": ["Our DFT code, r²SCAN single point (18 atoms, 36 k-points): 12 s on 4 vCPUs (AMD EPYC).", "Our DFT code, HSE06 single point with band energies (18 atoms, 36 k-points, bands at 1 k-point): 94 s on 16 vCPUs (AMD EPYC).", "Our DFT code, r²SCAN single point with band energies (18 atoms, 75 k-points, bands at 4 k-points): 19 s on 4 vCPUs (AMD EPYC).", "Our DFT code, r²SCAN DFPT Γ-point phonons, permittivity and Born charges with their ground state (18 atoms, 75 k-points, further k-points of its own for the field's response): 54 s on 16 vCPUs (AMD EPYC).", "pydefect, finite-size charge corrections, 7 runs: 2 s each on 4 vCPUs (AMD EPYC), summing to 14 s.", "Its runs, timed or not, include those on the perfect crystal, and any on an element, but not those behind its hull of competing phases."]}}